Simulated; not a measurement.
{"formula": "Rb2Co3AcF12", "space_group": "R-3", "property": "Bader charges", "method": {"name": "r²SCAN+U (U = 2.3 eV on Co), with Bader's analysis of the density", "program": "our DFT code", "known_error": "In our tests on over 100 crystals, our DFT code's and VASP's mean charges of an element differed by 0.01 e in the median, and by about 0.3 e at most, in perchlorates, where our DFT code's match a calculation with all the electrons."}, "notes": ["A Bader charge is not an oxidation state: in a salt it's usually smaller, and in an alloy it also counts how the atoms share the space.", "Our own script averages the atoms' charges, and gives any maximum of the density on a bond between two like atoms of a non-metal or metalloid to those atoms.", "Electrons between the atoms, as in an electride, count as an atom's unless the density has a maximum there.", "The values leave out spin–orbit coupling.", "The remaining notes are on the crystal's structure and ground state.", "r²SCAN+U can choose the wrong magnetic order, or give one to a crystal that really has none.", "With a U, an order of the d orbitals can distort a crystal far more than it really does."], "caution": "The crystal's structure or ground state is in some doubt; see the notes after the results.", "values": {"mean_charges_e": {"Rb": 0.93, "Co": 1.72, "Ac": 2.5, "F": -0.79}, "mean_basin_volumes_Å3": {"Rb": 27.1, "Co": 8.4, "Ac": 19.9, "F": 14.8}}, "structure": {"cell": {"a": 7.578, "c": 16.781}, "sites": [["Rb", "6c", 0, 0, 0.3921], ["Co", "9d", 0.5, 0, 0.5], ["Ac", "3a", 0, 0, 0], ["F", "18f", 0.0317, 0.5122, 0.3845], ["F", "18f", 0.0879, 0.5456, 0.8088]], "relaxed_in": "r²SCAN+U (U = 2.3 eV on Co)", "starting_structure": "a calculated one from the Alexandria database"}, "ground_state": {"method": "r²SCAN+U", "program": "our DFT code", "energy_above_hull_meV_per_atom": 54, "magnetic_order": "ferromagnetic", "kind_of_order_is_decided_in_this_method": false}, "notes_on_the_results": {"notes": ["The remaining notes are on the crystal's structure and ground state.", "The crystal's structure is within 0.1 Å of space group R-3m.", "The crystal's relaxation began in space group R-3m with 18 atoms in the primitive cell, and didn't keep that symmetry.", "The magnetic order is undecided, since the lowest states are too close to rank with confidence.", "The ground state's Fermi level lies about 0.2 eV above a gap of about 0.7 eV, with 2 electrons between them for every 18 atoms, and about 0.2 eV below a gap of about 2.6 eV, with 1 hole between them for every 18 atoms.", "The crystal comes out as a metal with its U, which suits insulators: a U favours moments, and an order of charges or orbitals that would open a gap can be missed."]}, "run_times": {"this_property": ["Our DFT code, r²SCAN+U single point with Bader charges (18 atoms, 400 k-points, spin-polarised): 2.6 min on 16 vCPUs (Intel Xeon)."]}}